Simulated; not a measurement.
{"formula": "PbLa2Br2", "space_group": "R-3m", "property": "effective masses", "method": {"name": "r²SCAN+rVV10 without spin–orbit coupling or phonons, as the bare bands' conductivity masses, averaged over each edge's carriers at 300 K", "program": "The DFT code and BoltzTraP2 26.3.1", "known_error": "Without spin–orbit coupling, masses in compounds of Tl, Pb, Bi, Po or At can be far off, and in our tests on two lead chalcogenides were about four times the measured ones or more."}, "notes": ["A carrier's mass is the harmonic mean over directions.", "The distance to the next band is the least at one k-point, among the states within 0.1 eV of the edge.", "Spin–orbit coupling on its heavy atoms can change the masses markedly.", "Spin–orbit coupling splits a degenerate valence top, and can make the holes' density-of-states mass lighter.", "Coordinates of k are in the reciprocal axes of the conventional cell.", "The remaining notes are on the crystal's structure and ground state.", "The ground state's two gaps alone don't show whether spin–orbit coupling has inverted the bands.", "Without spin–orbit coupling, the gap in r²SCAN+rVV10 of a compound of Pb, Bi or Po can be far wider than the real one, as it is in PbTe and Bi₂Te₃.", "With spin–orbit coupling a gap in r²SCAN+rVV10 is usually too narrow, unless the bands are inverted, so it needn't be nearer the real one than the gap without."], "caution": "The crystal's structure or ground state is in some doubt; see the notes after the results.", "structure": {"cell": {"a": 4.571, "c": 29.759}, "sites": [["Pb", "3a", 0, 0, 0], ["La", "6c", 0, 0, 0.3953], ["Br", "6c", 0, 0, 0.2157]], "relaxed_in": "r²SCAN+rVV10", "starting_structure": "a calculated one from the Alexandria database"}, "values": {"electron_mass_mₑ": 0.44, "electron_masses_by_direction_mₑ": {"in the ab plane": 0.32, "along c": 1.8}, "electron_density_of_states_mass_mₑ": 1.5, "effective_density_of_conduction_states_at_300_K_per_cm3": 4.6e+19, "conduction_bottom_at": "zone-boundary point k = (0, 0.5, 1)", "distance_to_the_next_conduction_band_eV": 1.11, "hole_mass_mₑ": 1.4, "hole_masses_by_direction_mₑ": {"in the ab plane": 0.93, "along c": 14}, "hole_density_of_states_mass_mₑ": 2.9, "effective_density_of_valence_states_at_300_K_per_cm3": 1.2e+20, "valence_top_at": "Γ", "distance_to_the_next_valence_band_eV": 0.0}, "ground_state": {"method": "r²SCAN+rVV10", "program": "dft", "energy_above_hull_meV_per_atom": 19, "magnetic_order": "none"}, "notes_on_the_results": {"notes": ["Two bands meet at the valence top, to within 5 meV.", "The remaining notes are on the crystal's structure and ground state.", "Another structure of this formula, one from OQMD in space group P-3m1, lies 8 meV per atom below the crystal."]}, "run_times": {"this_property": ["r²SCAN+rVV10 single point with band energies (5 atoms, 196 k-points, bands at 48 k-points): 10 s on 4 vCPUs (Intel Xeon).", "r²SCAN+rVV10 single point with band energies, 5 runs (5 atoms, 196 k-points): from 5 s (bands at 222 k-points) to 14 s (bands at 320 k-points) on 16 vCPUs (Intel Xeon), summing to 40 s.", "BoltzTraP2, band interpolation and Boltzmann transport (5 atoms, 3 bands, 744 irreducible k-points): 48 s on 4 vCPUs (AMD EPYC).", "Together these used 15 vCPU-minutes."]}}